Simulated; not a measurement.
{"formula": "BiSnBS4", "space_group": "P2_1", "property": "Seebeck coefficient against doping and temperature", "of": {"carriers": "electrons"}, "method": {"name": "Boltzmann equation at a constant relaxation time, on HSE06's bands with spin–orbit coupling, as our own script fitted them to its levels and r²SCAN's", "program": "The DFT code and BoltzTraP2 26.3.1", "known_error": "In our only tests with gaps over 1 eV in r²SCAN, on three oxides and TiCoSb, whose gaps reach 2.2 eV, it fell short of all 14 measured coefficients, typically by a third. Our checks add no k-points between the lines that a note describes, so a value can occasionally be off by several times what they show, above all where many bands cross near an edge, as in a supercell."}, "notes": ["Each mass is that of one parabolic band with as many electrons and the same conductivity or Seebeck coefficient.", "The values without an axis are for grains of all orientations side by side. In so low a symmetry the axes are the conductivity's principal ones, which are found anew at each doping and temperature.", "While one sign of carrier conducts, the coefficient depends on how the relaxation time changes with energy, and not on its length. The second set of values has scattering in proportion to the density of states, which in doped crystals missed measurements by more, nearly always falling short, and sometimes had the wrong sign.", "The highest power factor is sought among the dopings of 10¹⁷ to 10²¹ per cm³ that give the coefficient the carriers' own sign, and leave the Fermi level within 0.5 eV of the gap.", "Doping only moves the Fermi level in the static crystal's bands, which is crude at 10²¹ per cm³. Phonon drag and polarons are left out, and whether the crystal can be so doped or so heated isn't calculated.", "The remaining notes are on the crystal's structure and ground state.", "Without spin–orbit coupling, the gap in r²SCAN+rVV10 of a compound of Pb, Bi or Po can be far wider than the real one, as it is in PbTe and Bi₂Te₃.", "With spin–orbit coupling a gap in r²SCAN+rVV10 is usually too narrow, so it needn't be nearer the real one than the gap without."], "structure": {"cell": {"a": 5.979, "b": 6.267, "c": 9.124, "beta": 107.63}, "sites": [["Bi", "2a", 0.1919, 0, 0.355], ["Sn", "2a", 0.2301, 0.0724, 0.9426], ["B", "2a", 0.3468, 0.4963, 0.3032], ["S", "2a", 0.0651, 0.4929, 0.3398], ["S", "2a", 0.0967, 0.4801, 0.9218], ["S", "2a", 0.4931, 0.251, 0.2826], ["S", "2a", 0.5035, 0.7403, 0.2988]], "relaxed_in": "r²SCAN+rVV10", "starting_structure": "a guess, made by putting other elements into another crystal's structure, and relaxing or resizing it with learned potentials"}, "values": {"net_doping_per_cm3": [1e+18, 1e+19, 1e+20, 1e+21], "seebeck_coefficient_microvolt_per_K": {"300 K": [-655, -457, -263, -94], "600 K": [-735, -537, -339, -150], "900 K": [-771, -572, -374, -178]}, "seebeck_coefficient_with_scattering_by_density_of_states_microvolt_per_K": {"300 K": [-591, -394, -208, -61], "600 K": [-695, -497, -302, -128], "900 K": [-751, -553, -356, -172]}, "seebeck_coefficient_by_axis_microvolt_per_K": {"best conducting": {"300 K": [-658, -460, -266, null], "600 K": [-742, -544, -347, -159], "900 K": [-780, -582, -384, -188]}, "second": {"300 K": [-648, -450, -255, -78], "600 K": [-715, -516, -319, -125], "900 K": [-746, -548, -350, -152]}, "third": {"300 K": [-656, -459, -266, -104], "600 K": [-738, -540, -342, -148], "900 K": [-765, -567, -368, -167]}}, "conductivity_over_relaxation_time_1e18_per_ohm_m_s": {"300 K": [0.021, 0.21, 2.0, 17], "600 K": [0.017, 0.17, 1.7, 15], "900 K": [0.014, 0.14, 1.4, 13]}, "conductivity_over_relaxation_time_by_axis_1e18_per_ohm_m_s": {"best conducting": {"300 K": [0.038, 0.37, 3.7, null], "600 K": [0.031, 0.31, 3.1, 28], "900 K": [0.028, 0.28, 2.7, 26]}, "second": {"300 K": [0.017, 0.17, 1.6, 13], "600 K": [0.012, 0.12, 1.2, 9.8], "900 K": [0.0093, 0.093, 0.91, 7.8]}, "third": {"300 K": [0.0087, 0.086, 0.84, 7.3], "600 K": [0.0072, 0.072, 0.71, 6.4], "900 K": [0.0061, 0.061, 0.6, 5.5]}}, "undoped_seebeck_coefficient_microvolt_per_K": {"900 K": null}, "undoped_seebeck_coefficient_with_scattering_by_density_of_states_microvolt_per_K": {"900 K": 728}, "undoped_seebeck_coefficient_by_axis_microvolt_per_K": {"best conducting": {"900 K": 815}, "second": {"900 K": -454}, "third": {"900 K": -471}}, "undoped_conductivity_over_relaxation_time_1e18_per_ohm_m_s": {"900 K": 0.00012}, "undoped_conductivity_over_relaxation_time_by_axis_1e18_per_ohm_m_s": {"best conducting": {"900 K": 0.00017}, "second": {"900 K": 0.00015}, "third": {"900 K": 4.4e-05}}, "undoped_carriers_of_each_sign_per_cm3": {"900 K": 3600000000000000.0}, "fermi_level_above_the_conduction_band_bottom_eV": {"300 K": [-0.13, -0.07, -0.01, 0.09], "600 K": [-0.32, -0.2, -0.08, 0.06], "900 K": [-0.53, -0.35, -0.17, 0.03]}, "conductivity_mass_in_electron_masses": {"300 K": [1.3, 1.3, 1.4, 1.7], "600 K": [1.7, 1.7, 1.7, 1.9], "900 K": [2.0, 2.0, 2.0, 2.2]}, "seebeck_mass_in_electron_masses": {"300 K": [3.5, 3.5, 3.5, 3.3], "600 K": [3.2, 3.2, 3.2, 3.1], "900 K": [2.9, 2.9, 2.8, 2.6]}, "highest_power_factor_over_relaxation_time_1e10_W_per_m_K2_s": {"300 K": 18, "600 K": 34, "900 K": 41}, "doping_at_that_power_factor_per_cm3": {"300 K": 4e+20, "600 K": 7e+20, "900 K": 9e+20}, "seebeck_coefficient_at_that_power_factor_microvolt_per_K": {"300 K": -158, "600 K": -174, "900 K": -184}, "gap_of_these_bands_eV": 1.85}, "ground_state": {"method": "r²SCAN+rVV10", "program": "dft", "energy_above_hull_meV_per_atom": 0, "magnetic_order": "none"}, "notes_on_the_results": {"notes": ["The bands are r²SCAN's, corrected by a fit to HSE06's own levels at 37 k-points. Near the edges the fit misses a point that is left out of it by about 2 meV, on average.", "The bands have a gap of 1.85 eV, against a gap of 1.50 eV in r²SCAN with spin–orbit coupling.", "Within 0.3 eV of their bottom, the conduction bands have minima at a point near k = (0.5, 0.3, 0) (2 valleys, in one spin–orbit branch), at a point near k = (0.25, 0.42, 0.29) (4 valleys, in one spin–orbit branch, 0.01 eV higher), at a point near k = (0.33, 0, −0.29) (2 valleys, in one spin–orbit branch, 0.01 eV higher), at a point near k = (0.38, 0, −0.33) (2 valleys, in one spin–orbit branch, 0.04 eV higher) and further off at other points. Here k is in the reciprocal axes of the conventional cell. Valleys with a barrier of under 15 meV between them count as one. Where the coupling parts the spins, a valley that is named for a point may lie beside it. Where two bands cross, the interpolation can make the crossing look like a valley.", "The sums count the calculated bands' states within 1.2 eV of the band edges, with BoltzTraP2's limit on the Fermi function's argument (fd._FD_XMAX) set to 60. For the second set, our script finds the mean squared velocity at each energy in bins of 0.005 meV, on up to eight randomly shifted k-meshes.", "BoltzTraP2 interpolated the bands from 3,616 k-points that symmetry leaves distinct, and misses further points near the edges by about 1 meV. The crystal's lattice planes lie up to 8.7 Å apart, so each k-point near a band edge was put on a line of 16 across the zone, at right angles to those planes. As a check, the sums were repeated with lines of half as many, and with a Fourier series that is smoother from one line to the next, each time with other random shifts. That changes the given tables of Seebeck coefficients and conductivities by 5% or less, with a coefficient's size taken as at least 86 μV/K and at most 500. Any that it changes by over 5%, or doesn't give, is null, as is an axis's coefficient wherever its conductivity is. So is any mass or power factor that rests on one, or itself changes by over 10%, or whose best doping isn't settled.", "The undoped values hang on the gap, and the coefficient above all on the assumption that electrons and holes have the same relaxation time. At 900 K they hold only for a perfect crystal, since a real one's defects can outnumber so few carriers. At 300 and 600 K so few carriers cross the gap that they aren't given."]}, "run_times": {"this_property": ["r²SCAN single point, 2 runs (14 atoms): 10 s (30 k-points) and 26 s (120 k-points) on 4 vCPUs (AMD EPYC).", "r²SCAN single point with band energies (14 atoms, 30 k-points, bands at 100 k-points): 16 s on 16 vCPUs (AMD EPYC).", "r²SCAN single point with band energies, 2 runs (14 atoms, 30 k-points): 22 s (bands at 35 k-points) and 26 s (bands at 40 k-points) on 4 vCPUs (AMD EPYC).", "r²SCAN+SOC single point with band energies, 8 runs (14 atoms, 30 k-points): from 14 s (bands at 5 k-points) to 70 s (bands at 115 k-points) on 16 vCPUs (AMD EPYC), summing to 5.5 min.", "Gaussian-process model of a hybrid's correction to the bands, 3 runs: 2 to 4 s each on 4 vCPUs (AMD EPYC), summing to 9 s.", "HSE06+SOC single point with band energies, 2 runs (14 atoms, 12 k-points, light settings): 3.5 min (bands at 18 k-points) and 3.5 min (bands at 13 k-points) on 16 vCPUs (AMD EPYC).", "r²SCAN+SOC single point with band energies, 26 runs (14 atoms, 30 k-points): from 77 s to 7.6 min (both of those: bands at 121 k-points) on 16 vCPUs (Intel Xeon), summing to 78 min.", "BoltzTraP2, band interpolation and Boltzmann transport (14 atoms, 18 bands, 3,616 irreducible k-points): 4.0 min on 16 vCPUs (AMD EPYC).", "BoltzTraP2, band interpolation and Boltzmann transport, 2 runs (14 atoms, 18 bands): 80 s (1,816 irreducible k-points) and 1.8 min (3,616 irreducible k-points) on 4 vCPUs (AMD EPYC).", "BoltzTraP2, band interpolation and search for valleys (14 atoms, 18 bands, 465 irreducible k-points): 20 s on 4 vCPUs (AMD EPYC).", "Together these used 25 vCPU-hours."]}}